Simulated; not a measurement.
{"formula": "Sr2AcBiO6", "space_group": "P2_1/c", "property": "refractive index and optical absorption", "method": {"name": "r²SCAN by independent particles, moved to HSE06's gap, without excitons, local fields, phonons or spin–orbit coupling", "program": "dft", "known_error": "In our tests on 54 crystals with direct gaps over 1.2 eV, it missed the refractive index measured below the gap by 3% on average, while Abbe numbers were about a quarter too high, and absorption near the edge was often only half the measured."}, "notes": ["If p, d or f levels of Bi form a band edge, spin–orbit coupling mixes them, which can brighten a weak or forbidden transition, though not one that parity forbids, and can shrink the spread between polarisations.", "The onsets share the error of HSE06's gap. In our tests on 150 semiconductors to which it gave 1 to 4 eV, HSE06 missed the measured gap by 0.3 eV on average, and was up to about 1 eV too narrow in ionic ones.", "Coordinates of k are in the reciprocal axes of the conventional cell.", "The remaining notes are on the crystal's structure and ground state.", "The gap in r²SCAN is typically 20 to 30% too narrow, by our tests."], "values": {"refractive_index_at_long_wavelengths": 1.99, "electronic_permittivity": 3.95, "refractive_index_at_589_nm": 2.05, "refractive_index_at_589_nm_by_polarisation": {"nearly perpendicular to the ab plane": 2.02, "at 4° from a": 2.05, "along b": 2.06}, "birefringence_at_long_wavelengths": 0.03, "birefringence_at_589_nm": 0.034, "abbe_number": 22, "onset_of_direct_absorption_at_1_per_μm_eV": 3.86, "onset_above_band_gap_eV": 0.47, "onset_of_direct_absorption_at_10_per_μm_eV": 4.12, "direct_absorption_at_589_nm_per_μm": 0, "efficiency_of_an_ideal_solar_cell_0.5_μm_thick_by_direct_absorption_percent": 0.1}, "structure": {"cell": {"a": 6.029, "b": 6.278, "c": 10.549, "beta": 124.57}, "sites": [["Sr", "4e", 0.239, 0.0497, 0.7542], ["Bi", "2a", 0, 0, 0], ["Ac", "2d", 0.5, 0, 0.5], ["O", "4e", 0.1045, 0.2218, 0.4291], ["O", "4e", 0.2315, 0.6814, 0.4475], ["O", "4e", 0.3429, 0.0581, 0.2273]], "relaxed_in": "r²SCAN", "starting_structure": "a calculated one from the Alexandria database"}, "ground_state": {"method": "r²SCAN", "program": "dft", "energy_above_hull_meV_per_atom": 10, "magnetic_order": "none"}, "notes_on_the_results": {"notes": ["Every transition is moved up by 0.99 eV, which makes the least direct gap 3.83 eV, as in HSE06. The band gap in HSE06 is 3.39 eV, and without phonons nothing is absorbed between the two.", "The transition across r²SCAN's least direct gap, at a point near k = (0, 0, 0.17), is weak: its Kane energy 2|p|²/m is 0.38 eV, as a mean over polarisations. The first transition at that point whose mean Kane energy is 1 eV or more lies 0.60 eV higher.", "Some polarisation reaches 1 per μm at 3.83 eV, and at 3.98 eV all of them do, a spread of 0.15 eV. The first polarisation lies at 10° from c and the last nearly perpendicular to the bc plane, 85° apart.", "Up to 11 eV, the mean ε₂, smoothed by 0.1 eV, has peaks of 3.8 at 4.6 eV, 5.2 at 7.7 eV and 5.2 at 8.6 eV.", "Spin–orbit coupling, which is left out, narrows the band gap by 0.11 eV, but hardly changes the least direct one."]}, "run_times": {"this_property": ["HSE06 single point with band energies (20 atoms, 36 k-points, bands at 8 k-points): 37 s on 32 vCPUs (Intel Xeon).", "r²SCAN single point with independent-particle optics, 2 runs (20 atoms, 60 k-points): 80 s (1 k-point for the optics, 78 empty bands) and 21 min (111 empty bands, k·p interpolation between the k-points) on 4 vCPUs (Intel Xeon).", "Together these used 1.8 vCPU-hours."]}}